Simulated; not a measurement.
{"formula": "InAs", "space_group": "P6_3mc", "property": "quasiparticle band gap", "method": {"name": "G₀W₀ from HSE06, without phonons or spin–orbit coupling, but for the values that name the coupling", "program": "dft", "known_error": "In our tests on six crystals whose gaps in r²SCAN are too narrow to start from, G₀W₀ from HSE06 without spin–orbit coupling was 0.1 to 0.5 eV wider than the measured gap."}, "notes": ["For the gap with spin–orbit coupling, each band edge is moved as the coupling moves it in r²SCAN.", "The DFT code gives the quasiparticle levels, and our own scripts extrapolate them in plane waves and k-points and interpolate them onto a denser mesh of k-points."], "structure": {"cell": {"a": 4.291, "c": 7.054}, "sites": [["In", "2b", "1/3", "2/3", 0], ["As", "2b", "1/3", "2/3", 0.3743]], "relaxed_in": "r²SCAN+rVV10", "starting_structure": "a calculated one from the Open Quantum Materials Database"}, "values": {"band_gap_eV": 0.59, "gap_type": "direct", "valence_top_at": "Γ", "conduction_bottom_at": "Γ", "least_direct_gap_eV": 0.59, "numerical_error_eV": 0.06, "quasiparticle_weight_at_valence_top": 0.75, "quasiparticle_weight_at_conduction_bottom": 0.77, "gap_between_the_same_states_in_HSE06_eV": 0.47, "gap_between_the_same_states_with_bare_exchange_eV": 4.8, "band_gap_with_spin_orbit_eV": 0.49, "least_direct_gap_with_spin_orbit_eV": 0.49}, "measured": ["Measured on InAs (wurtzite, P63mc): band gap 0.48 eV (nanostructure, 10 K, polarized photocurrent spectroscopy).", "Measured on InAs (wurtzite, P63mc): band gap 0.44 eV (nanostructure, 300 K, polarized photocurrent spectroscopy)."], "ground_state": {"method": "r²SCAN+rVV10", "program": "dft", "energy_above_hull_meV_per_atom": 7, "band_gap_eV": 0.18, "magnetic_order": "none"}, "notes_on_the_results": {"notes": ["On 144 k-points, with the screening and the empty bands cut off at 100 eV, G₀W₀'s gap is an unconverged 0.61 eV. Extrapolating the mesh, from 75 and 144 points, changes that by +0.03 eV. Extrapolating the basis, by runs with harder PAW files and cutoffs of up to 400 eV on a coarser mesh, and by a remainder that is fitted to higher cutoffs in small cells, changes it by −0.05 eV. The numerical error is about ±0.06 eV, mostly from the basis.", "With the coupling, r²SCAN's least direct gap is 0.11 eV. Its bands are taken not to be inverted, since the states on the gap's two sides don't exchange their weights on the elements.", "The remaining notes are on the crystal's structure and ground state.", "The crystal lies 7 meV per atom above another structure of this formula, a measured one (COD 1537448) in space group F-43m."]}, "run_times": {"this_property": ["G₀W₀@HSE06 quasiparticle energies with their ground state, 2 runs (4 atoms, 283 bands, 100 eV screening cutoff): 15 s (2×2×2 k-mesh) and 52 s (75 k-points) on 4 vCPUs (AMD EPYC).", "G₀W₀@HSE06 quasiparticle energies with their ground state, 4 runs (4 atoms): from 11 s (2×2×2 k-mesh, 577 bands, 165 eV screening cutoff) to 71 s (2×2×2 k-mesh, 2,079 bands, 400 eV screening cutoff) on 16 vCPUs (AMD EPYC), summing to 2.4 min.", "r²SCAN+rVV10 single point with band energies, 2 runs (4 atoms, 245 k-points): 7 s (bands at 25 k-points) and 7 s (bands at 1 k-point) on 4 vCPUs (AMD EPYC).", "r²SCAN single point, 2 runs (4 atoms): 6 s (108 k-points) and 10 s (486 k-points) on 4 vCPUs (Intel Xeon).", "r²SCAN single point with band energies, 4 runs (4 atoms): from 5 s (245 k-points, bands at 1 k-point) to 14 s (245 k-points, bands at 112 k-points) on 4 vCPUs, summing to 32 s.", "r²SCAN+SOC single point with band energies (4 atoms, 196 k-points, with a search for the band edges over many further k-points): 7 s on 16 vCPUs (AMD EPYC).", "r²SCAN+SOC single point with band energies (4 atoms, 196 k-points, bands at 6 k-points): 15 s on 4 vCPUs (AMD EPYC).", "Together these used 50 vCPU-minutes."]}}